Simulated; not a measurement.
{"formula": "Ti5Ge", "space_group": "Cmmm", "property": "relaxed structure and formation energy", "method": {"name": "r²SCAN", "program": "dft", "known_error": "On alloys and other crystals with few anions or none in our tests, it missed measured formation enthalpies by 0.05 eV per atom and volumes by 1.5% on average. Its competing phases and elements may have used one too. Put on one zero, their energies agreed within 0.13 meV per atom in nine of ten, but about one magnetic run in fifty ended in another state."}, "notes": ["A learned potential took the relaxation's first steps, and DFT finished it. No distortion of lower symmetry was looked for, except any that an order of spins or orbitals brings, so the crystal may be unstable against one.", "The hull is built from a list of measured and predicted phases of these elements, in the same method. Most of those were relaxed by a learned potential and then loosely by DFT, which in a few left the potential's cell as it was.", "In our tests the cohesive energies of 22 transition metals missed by 0.4 eV per atom on average, and a compound carries its elements' errors in proportion.", "The states at the Fermi level are averaged over about 0.1 eV.", "A label such as Ti1 counts that element's sites, in the structure's order.", "The formation energy is relative to ω-Ti (lower in r²SCAN than its usual form) and diamond Ge.", "Our list of phases has no other structure of this formula, so none was compared."], "caution": "Some of these results are doubtful; see the notes after them.", "structure": {"cell": {"a": 3.934, "b": 13.188, "c": 3.83}, "sites": [["Ti", "2a", 0, 0, 0], ["Ti", "4i", 0, 0.3382, 0], ["Ti", "4j", 0, 0.168, 0.5], ["Ge", "2c", 0.5, 0, 0.5]], "relaxed_in": "r²SCAN", "before_relaxation": {"source": "a calculated one from the Alexandria database", "space_group": "Cmmm", "cell": {"a": 3.951, "b": 12.896, "c": 3.891}, "sites": [["Ti", "2a", 0, 0, 0], ["Ti", "4i", 0, 0.3354, 0], ["Ti", "4j", 0, 0.1683, 0.5], ["Ge", "2c", 0.5, 0, 0.5]]}}, "values": {"formation_energy_eV_per_atom": -0.268, "energy_above_hull_meV_per_atom": 67, "cohesive_energy_eV_per_atom": 4.82, "band_gap_eV": 0.0, "states_at_fermi_level_per_eV_per_atom": 0.77, "unenhanced_sommerfeld_coefficient_mJ_per_K2_per_mol_of_atoms": 1.82, "density_g_per_cm3": 5.21, "volume_Å3_per_atom": 16.56, "magnetic_order": "antiferromagnetic", "kind_of_order_is_decided_in_this_method": true, "net_moment_μB_per_formula_unit": 0.0, "dimensions_of_bonding": 3, "is_polar": false, "nearest_neighbours_Å": {"Ti–Ge": 2.75, "Ti–Ti": 2.75}, "neighbours": {"Ti1": "4 Ge at 2.75 Å and 8 Ti (4 at 2.90 and 4 at 2.93 Å) [cuboctahedron]", "Ti2": "10 Ti at 2.75 to 3.05 Å and 2 Ge at 2.87 Å [cuboctahedron]", "Ti3": "10 Ti at 2.75 to 2.95 Å and 2 Ge at 2.96 Å [cuboctahedron]", "Ge": "12 Ti (4 at 2.75, 4 at 2.87 and 4 at 2.96 Å) [cuboctahedron]"}, "shortest_distances_of_other_pairs_Å": {"Ge–Ge": 3.83}, "lowest_mixture_of_other_formulas": [{"formula": "Ti2Ge", "space_group": "P-62m", "share_of_atoms": 0.5, "formation_energy_eV_per_atom": -0.67, "structure_is_from": "Alexandria"}, {"formula": "Ti", "share_of_atoms": 0.5}], "energy_above_that_mixture_meV_per_atom": 67}, "notes_on_the_results": {"notes": ["Only some starts reach its moments, and DFT often gives such a metal moments that the real one lacks, so this one's may not be real."]}, "run_times": {"relaxation_and_ground_state": ["The learned potential PET-MAD, first guess at the structure, which DFT may not use (6 atoms): 12 s on 4 vCPUs (AMD EPYC).", "r²SCAN single point, 13 runs: from 4 s (6 atoms, 336 k-points, light settings) to 2.1 min (6 atoms, 972 k-points, spin-polarised) on 4 vCPUs, summing to 4.4 min.", "r²SCAN relaxation, 3 runs (6 atoms, 400 k-points): from 13 s (7 steps) to 38 s (spin-polarised, 7 steps) on 4 vCPUs, summing to 65 s.", "r²SCAN single point (6 atoms, 336 k-points, spin-polarised, light settings): 67 s on 4 vCPUs (AMD EPYC).", "r²SCAN single point with band energies (6 atoms, 972 k-points, bands at 364 k-points, spin-polarised): 20 s on 16 vCPUs (AMD EPYC).", "Together these used 33 vCPU-minutes."]}}